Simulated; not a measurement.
{"formula": "MnGeO2", "space_group": "P2_1", "property": "band gap and magnetic moments under pressure", "method": {"name": "r²SCAN+U+rVV10 (U = 1.7 eV on Mn), from cells of slightly less and more volume with the shape and atoms relaxed, at 0 K", "program": "dft", "known_error": "In our tests of r²SCAN on nine mostly stiff crystals without moments, the gap's dE/d ln V was on average 1.0 eV from the measured one and its dE/dP 7 meV per GPa, though a soft crystal's error per GPa can be many times that, and those tests say nothing of a magnet's slopes."}, "notes": ["Its molecules, chains or layers are only weakly bound to one another, so the modulus, and any slope per GPa, is rough.", "The remaining notes are on the crystal's structure and ground state.", "In our tests on oxides, the gap in r²SCAN with a U missed measured ones by 0.5 eV on average, and was about as often too wide as too narrow.", "r²SCAN+U+rVV10 can choose the wrong magnetic order, or give one to a crystal that really has none."], "caution": "Some of these results are doubtful; see the notes after them.", "structure": {"cell": {"a": 3, "b": 4.663, "c": 7.418, "beta": 90.07}, "sites": [["Mn", "2a", 0.2473, 0, 0.3457], ["Ge", "2a", 0.2493, 0.0314, 0.7955], ["O", "2a", 0.2495, 0.787, 0.5918], ["O", "2a", 0.2506, 0.3343, 0.1129]], "relaxed_in": "r²SCAN+U+rVV10 (U = 1.7 eV on Mn)", "starting_structure": "a calculated one from the Alexandria database"}, "values": {"gap_slope_with_pressure_meV_per_GPa": -115, "gap_slope_with_log_volume_eV": 5.94, "least_direct_gap_slope_with_log_volume_eV": 5.06, "log_moment_slope_with_log_volume": 0.1, "hydrostatic_bulk_modulus_GPa": 51.6}, "ground_state": {"method": "r²SCAN+U+rVV10", "program": "dft", "energy_above_hull_meV_per_atom": 197, "band_gap_eV": 1.67, "magnetic_order": "antiferromagnetic"}, "notes_on_the_results": {"notes": ["With 2% less and more volume (steps of 0.02 in ln V), and the shape and atoms relaxed, in the same magnetic order, the pressure changes by +1.12 and −0.95 GPa, which is a bulk modulus of 51.6 GPa. Each 1% of volume changes a by 0.21%, b by 0.26% and c by 0.52%, and the angles too.", "The r²SCAN+U+rVV10 gap changes by −121 meV when squeezed and by +116 meV when stretched, so dE/d ln V is 5.94 eV and dE/dP is −115.0 meV per GPa.", "The least direct gap changes by −105 meV when squeezed and by +97 meV when stretched, so its dE/d ln V is 5.06 eV and its dE/dP is −98.1 meV per GPa.", "The integral of the spin density's size, which is 1.19 μB per atom, changes by −0.20% when squeezed and by +0.18% when stretched, so d ln m/d ln V is 0.10.", "In this method a strain lowers the structure's energy, so it is mechanically unstable, and these results are for it with its symmetry kept.", "The remaining notes are on the crystal's structure and ground state.", "The crystal's structure is within 0.1 Å of space group Pmn2_1.", "The crystal's relaxation began in space group Cmc2_1 with 8 atoms in the primitive cell, and didn't keep that symmetry."]}, "run_times": {"this_property": ["r²SCAN+U+rVV10 relaxation in a fixed cell, 7 runs (16 atoms, 200 k-points, spin-polarised): from 25 s (1 step) to 72 s (5 steps) on 16 vCPUs (AMD EPYC), summing to 5.7 min.", "r²SCAN+U+rVV10 single point with band energies, 3 runs (16 atoms, 200 k-points, spin-polarised): from 18 s to 61 s (both of those: bands at 68 k-points) on 16 vCPUs, summing to 1.7 min.", "Together these used 2.0 vCPU-hours."]}}